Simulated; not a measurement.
{"material": "amorphous SiO₂/largely crystalline HfO₂ with an oxide layer of Th, at 3.6×10¹⁴ cations/cm²", "family": "thinner and thicker dipole layers between amorphous silica and largely crystalline hafnia", "design": {"dopant": "Th", "codopant": null, "share": 50, "cations": 4}, "added_cations_1e14_per_cm2": {"Th": 3.63}, "method": "Learned potentials made this structure. NEP89 quenched the two films, and PET-MAD relaxed them, and then, with every mass set to 25 u, melted the middle of the stack at 5000 K, held it at 3200 K for 4.5 ps, cooled it to 1400 K in 9 ps and then to 100 K, and relaxed it. r²SCAN at 500 eV (PAW, Γ point, dipole correction) then relaxed it for up to 12 steps, towards 0.12 eV/Å. Atoms tagged 0 stayed where the potentials put them, and those tagged 2 moved as one body. The undoped stacks' and crystalline oxides' values were calculated beforehand in the DFT code, with the same PAW files. A threshold shift is the vacuum step of a blank, which is the same stack with a layer of HfO₂, less this stack's. The blank's layer has as many cations as this one. What HSE06 adds to the blank is taken from a blank with eight. No cell was tested for whether bonds still join the silica to the hafnia.", "check_against_measurements": "At this dose the method failed its check. With La, Al and Y, mean shifts from the blank were 0.165 V off, where predicting no shift gives 0.166, though the three came out in the measured order. From the stack with no layer, which wasn't the check's zero, they were 0.05 V off. The measured values were interpolated or scaled from other doses, and the other elements and quantities are unchecked at this one. No measured shift was compared for Th.", "limits": "There is no silicon channel, gate metal or fixed charge, and the layer was put at the interface by hand. The potentials have no explicit long-range electrostatics. PET-MAD's energies favour large dipoles more than r²SCAN's do, so it probably exaggerates differences between layers. The slab's free faces can set its gap. The melt's height is fixed by an assumed volume for each oxide, which the added thickness mostly repeats.", "note": "This is one small glass. Its step scatters from glass to glass by 0.6 to 1.2 V, depending on the layer, so only the mean of many is a prediction. A state's shares are as the DFT code divides it among the atoms, and another division would give other shares.", "zero_of_the_shifts": "The blank only adds HfO₂ to HfO₂, which should shift nothing, yet its vacuum step lies 0.21 ± 0.05 V from that of the stack with no layer, for an unknown cause. So the zero of these shifts is unsure by about that much, and those from the blank were mostly more negative than the measured ones.", "threshold_shift_of_all_cells_V": {"mean": -0.391, "standard_error": 0.071, "cells": 128, "mean_from_the_stack_with_no_layer": -0.178}, "r2SCAN": {"vacuum_step_hafnia_less_silica_eV": -0.782, "slab_gap_eV": 4.448, "highest_filled_state_shares": {"Si": 0.0, "O": 0.95, "Hf": 0.05, "Th": 0.0}, "lowest_empty_state_shares": {"Si": 0.0, "O": 0.39, "Hf": 0.6, "Th": 0.0}, "threshold_shift_V": -0.556, "largest_force_left_eV_per_angstrom": 0.093, "dopants": {"Th": {"effective_coordination_number": 5.22, "oxygen_bond_angstrom": 2.318, "share_of_its_oxygens_on_Si": 0.28, "share_of_its_oxygens_on_Hf": 0.78}}, "Si_O_Si_bridges": 42, "oxygens_on_one_Si": 12, "O_O_bonds": 0}, "structure_from_the_learned_potentials": {"cell_angstrom": [10.5, 10.5, 28.0], "elements": "Si O O O O Si Si O O O Si O Si O O Si Si O Si Si O O O O O O O Si O O Si O O O O O O O Si O Si Si O O Si O Si O O O O Si O O O O Si O O O Si O O Si O O Si O O Si Si Si O O O O Hf O O Hf Hf O O O O O Hf O O O O O Hf O O O Hf O O O O O O Hf O O Hf Hf Hf O O O O O Hf O O Hf Hf Hf O O Hf O O Hf O O O O Hf Hf O O Hf O Hf O Hf Hf O Hf Hf O Th O O O Th Th O O O O O Th", "tags": "111110100100100011010101010011010011110010011010100100100001111001011011112111211211121112121122212211112122121221111112222221212122112222122222111111111111", "positions_angstrom": [[9.532, 4.787, 11.384], [5.859, 0.217, 14.26], [0.455, 8.983, 11.717], [4.815, 2.507, 15.089], [4.993, 7.014, 11.467], [1.683, 9.349, 5.762], [9.098, 7.033, 9.365], [3.358, 4.165, 8.358], [4.925, 0.256, 5.52], [8.421, 8.347, 10.002], [9.61, 0.079, 5.947], [5.833, 0.377, 7.987], [3.169, 1.734, 11.4], [0.012, 7.313, 8.639], [5.95, 8.423, 5.19], [5.747, 9.278, 8.256], [8.314, 2.608, 9.802], [2.236, 3.019, 11.746], [7.364, 8.308, 6.034], [6.874, 3.707, 11.921], [2.105, 6.207, 7.606], [8.187, 4.623, 12.249], [8.967, 1.576, 5.768], [9.867, 1.911, 12.863], [4.511, 8.769, 7.311], [5.337, 8.824, 9.734], [7.072, 8.589, 7.618], [4.584, 9.181, 5.717], [8.51, 1.277, 10.705], [2.269, 0.422, 11.705], [1.116, 0.447, 8.067], [5.498, 4.487, 12.254], [8.209, 4.13, 6.459], [3.106, 8.949, 5.039], [4.802, 7.662, 16.972], [2.877, 8.55, 10.718], [6.94, 3.35, 10.322], [4.315, 1.638, 12.55], [8.014, 2.541, 6.691], [8.266, 6.064, 8.359], [4.552, 1.162, 14.146], [0.682, 6.831, 7.234], [0.907, 7.991, 6.156], [8.276, 10.282, 12.804], [4.225, 7.774, 10.285], [1.533, 2.036, 8.052], [8.455, 1.336, 12.359], [8.243, 2.182, 8.262], [0.399, 4.778, 12.321], [2.145, 10.183, 7.074], [6.48, 2.259, 6.283], [1.688, 9.644, 10.915], [10.131, 0.107, 7.504], [10.202, 5.732, 6.578], [7.18, 2.326, 12.729], [7.892, 6.78, 5.865], [8.597, 5.654, 6.809], [3.987, 2.076, 7.092], [8.492, 9.428, 5.627], [9.516, 6.256, 10.73], [1.875, 4.556, 11.658], [1.712, 5.132, 10.154], [9.528, 3.66, 10.195], [5.31, 1.259, 6.724], [0.48, 10.253, 5.068], [3.518, 1.93, 9.793], [3.064, 2.584, 8.29], [1.189, 10.256, 9.507], [3.839, 6.531, 9.341], [2.675, 5.5, 8.925], [8.422, 6.81, 14.609], [4.635, 5.843, 12.501], [5.223, 10.296, 17.007], [7.078, 0.155, 19.431], [1.904, 9.372, 21.147], [7.069, 7.79, 18.506], [5.391, 0.968, 18.613], [2.059, 0.377, 17.131], [8.903, 9.372, 21.146], [3.452, 9.371, 16.346], [1.792, 6.814, 18.791], [3.654, 9.046, 22.96], [10.008, 6.688, 14.924], [2.221, 8.498, 17.789], [0.045, 10.14, 15.565], [1.9, 1.399, 20.946], [9.012, 8.692, 11.862], [0.268, 0.465, 19.121], [3.596, 5.902, 19.196], [5.403, 4.12, 21.146], [4.051, 2.423, 18.105], [8.904, 4.124, 21.149], [5.57, 6.466, 18.726], [7.427, 7.86, 15.444], [3.653, 1.353, 22.9], [0.152, 6.605, 22.91], [3.655, 10.485, 21.429], [6.995, 1.808, 17.568], [7.154, 6.604, 22.905], [1.904, 4.124, 21.144], [0.222, 5.439, 19.343], [2.023, 3.35, 14.943], [5.955, 5.13, 17.157], [8.705, 1.166, 18.808], [0.156, 3.794, 22.959], [3.646, 0.144, 19.348], [5.403, 7.899, 22.536], [0.152, 10.487, 21.43], [5.623, 6.434, 15.661], [7.152, 3.794, 22.961], [8.886, 5.501, 17.32], [0.152, 9.047, 22.959], [8.901, 1.4, 20.949], [10.37, 7.931, 18.537], [3.474, 3.416, 16.267], [1.433, 5.841, 17.052], [3.316, 0.322, 14.802], [0.096, 4.342, 17.58], [8.693, 6.765, 18.834], [8.903, 7.9, 22.536], [8.904, 6.651, 20.952], [3.655, 6.604, 22.908], [5.403, 2.648, 22.535], [5.401, 1.399, 20.949], [0.153, 1.354, 22.902], [2.219, 1.487, 18.778], [7.152, 9.045, 22.96], [1.684, 3.088, 17.675], [5.401, 6.647, 20.952], [3.76, 5.278, 15.769], [8.903, 2.648, 22.535], [1.902, 7.901, 22.539], [9.252, 2.951, 18.188], [7.16, 5.389, 19.416], [0.154, 5.239, 21.436], [5.404, 9.37, 21.143], [3.654, 5.237, 21.434], [7.154, 1.352, 22.906], [0.376, 9.611, 17.457], [7.154, 5.236, 21.434], [1.902, 6.651, 20.955], [1.904, 2.648, 22.531], [7.155, 10.486, 21.432], [3.653, 3.794, 22.959], [7.352, 10.25, 15.768], [8.476, 1.638, 15.295], [2.988, 5.454, 12.471], [7.46, 5.472, 14.846], [7.757, 3.621, 16.297], [0.352, 1.735, 14.812], [8.875, 10.156, 17.531], [8.375, 7.351, 13.069], [4.866, 6.575, 13.87], [10.022, 3.732, 15.72], [2.599, 8.028, 15.105], [1.711, 6.14, 14.838]]}, "structure_after_r2SCAN": {"cell_angstrom": [10.5, 10.5, 28.0], "elements": "Si O O O O Si Si O O O Si O Si O O Si Si O Si Si O O O O O O O Si O O Si O O O O O O O Si O Si Si O O Si O Si O O O O Si O O O O Si O O O Si O O Si O O Si O O Si Si Si O O O O Hf O O Hf Hf O O O O O Hf O O O O O Hf O O O Hf O O O O O O Hf O O Hf Hf Hf O O O O O Hf O O Hf Hf Hf O O Hf O O Hf O O O O Hf Hf O O Hf O Hf O Hf Hf O Hf Hf O Th O O O Th Th O O O O O Th", "tags": "111110100100100011010101010011010011110010011010100100100001111001011011112111211211121112121122212211112122121221111112222221212122112222122222111111111111", "positions_angstrom": [[9.507, 4.801, 11.389], [5.797, 0.256, 14.308], [0.417, 8.972, 11.708], [4.725, 2.545, 15.126], [4.955, 7.022, 11.496], [1.683, 9.349, 5.762], [9.092, 7.042, 9.367], [3.358, 4.165, 8.358], [4.925, 0.256, 5.52], [8.409, 8.362, 9.988], [9.61, 0.079, 5.947], [5.833, 0.377, 7.987], [3.138, 1.736, 11.407], [0.012, 7.313, 8.639], [5.95, 8.423, 5.19], [5.747, 9.278, 8.256], [8.306, 2.631, 9.802], [2.203, 3.03, 11.712], [7.364, 8.308, 6.034], [6.846, 3.717, 11.913], [2.105, 6.207, 7.606], [8.164, 4.626, 12.256], [8.967, 1.576, 5.768], [9.804, 1.935, 12.94], [4.511, 8.769, 7.311], [5.325, 8.817, 9.731], [7.072, 8.589, 7.618], [4.584, 9.181, 5.717], [8.521, 1.308, 10.709], [2.241, 0.42, 11.688], [1.116, 0.447, 8.067], [5.475, 4.5, 12.254], [8.209, 4.13, 6.459], [3.106, 8.949, 5.039], [4.671, 7.708, 17.039], [2.85, 8.546, 10.709], [6.93, 3.373, 10.309], [4.244, 1.654, 12.597], [8.014, 2.541, 6.691], [8.266, 6.064, 8.359], [4.48, 1.184, 14.197], [0.682, 6.831, 7.234], [0.907, 7.991, 6.156], [8.246, 10.29, 12.781], [4.208, 7.776, 10.297], [1.533, 2.036, 8.052], [8.426, 1.348, 12.361], [8.243, 2.182, 8.262], [0.376, 4.797, 12.32], [2.145, 10.183, 7.074], [6.48, 2.259, 6.283], [1.657, 9.636, 10.913], [10.131, 0.107, 7.504], [10.202, 5.732, 6.578], [7.129, 2.321, 12.701], [7.892, 6.78, 5.865], [8.597, 5.654, 6.809], [3.987, 2.076, 7.092], [8.492, 9.428, 5.627], [9.493, 6.281, 10.75], [1.851, 4.568, 11.656], [1.7, 5.149, 10.149], [9.517, 3.692, 10.184], [5.31, 1.259, 6.724], [0.48, 10.253, 5.068], [3.512, 1.927, 9.797], [3.064, 2.584, 8.29], [1.175, 10.24, 9.495], [3.839, 6.53, 9.345], [2.675, 5.5, 8.925], [8.302, 6.854, 14.638], [4.6, 5.848, 12.53], [5.11, 10.338, 17.068], [6.918, 0.247, 19.534], [1.748, 9.488, 21.248], [6.936, 7.853, 18.6], [5.253, 1.017, 18.661], [1.872, 0.45, 17.173], [8.747, 9.488, 21.247], [3.32, 9.405, 16.428], [1.652, 6.894, 18.878], [3.499, 9.162, 23.061], [9.884, 6.734, 14.964], [2.088, 8.584, 17.899], [-0.191, 10.136, 15.656], [1.744, 1.516, 21.047], [8.966, 8.688, 11.866], [0.129, 0.538, 19.22], [3.452, 5.997, 19.297], [5.248, 4.237, 21.247], [3.915, 2.454, 18.125], [8.748, 4.24, 21.25], [5.429, 6.536, 18.808], [7.326, 7.916, 15.478], [3.497, 1.47, 23.001], [-0.004, 6.722, 23.012], [3.499, 10.601, 21.53], [6.87, 1.898, 17.673], [6.998, 6.72, 23.006], [1.749, 4.24, 21.246], [0.082, 5.519, 19.434], [1.913, 3.386, 14.997], [5.843, 5.199, 17.222], [8.549, 1.25, 18.922], [0.0, 3.91, 23.06], [3.499, 0.233, 19.432], [5.247, 8.016, 22.637], [-0.003, 10.603, 21.532], [5.494, 6.485, 15.73], [6.996, 3.911, 23.062], [8.754, 5.558, 17.419], [-0.003, 9.164, 23.06], [8.745, 1.517, 21.05], [10.224, 7.991, 18.618], [3.366, 3.432, 16.306], [1.312, 5.916, 17.13], [3.242, 0.36, 14.874], [-0.013, 4.413, 17.681], [8.548, 6.823, 18.933], [8.747, 8.017, 22.638], [8.749, 6.768, 21.053], [3.499, 6.72, 23.009], [5.247, 2.765, 22.636], [5.245, 1.516, 21.051], [-0.003, 1.47, 23.003], [2.068, 1.54, 18.846], [6.996, 9.162, 23.061], [1.561, 3.146, 17.734], [5.245, 6.764, 21.053], [3.642, 5.303, 15.828], [8.748, 2.765, 22.636], [1.747, 8.018, 22.641], [9.163, 2.998, 18.261], [7.004, 5.462, 19.508], [-0.002, 5.355, 21.538], [5.249, 9.487, 21.245], [3.498, 5.354, 21.536], [6.998, 1.469, 23.008], [0.213, 9.67, 17.555], [6.998, 5.352, 21.535], [1.746, 6.768, 21.056], [1.748, 2.765, 22.633], [6.999, 10.603, 21.534], [3.497, 3.911, 23.061], [7.275, 10.285, 15.849], [8.362, 1.711, 15.385], [2.962, 5.452, 12.474], [7.341, 5.52, 14.892], [7.642, 3.706, 16.408], [0.187, 1.78, 14.964], [8.728, 10.237, 17.664], [8.272, 7.38, 13.086], [4.799, 6.563, 13.91], [9.921, 3.814, 15.814], [2.494, 8.047, 15.206], [1.594, 6.136, 14.912]]}, "run_times": ["melt and quench of 2 cells with the learned potential PET-MAD, 64 runs (156 atoms): 2,173 to 4,870 s each on 4 vCPUs (AMD EPYC, Intel Xeon).", "r²SCAN relaxation, 128 runs (156 atoms): 116 to 802 s each on 16 vCPUs (AMD EPYC, Intel Xeon).", "HSE06 single point, 4 runs (156 atoms): 356 to 681 s each on 16 vCPUs (AMD EPYC, Intel Xeon)."]}